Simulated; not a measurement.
{"material": "amorphous Si₂₈Sr₂₆Al₂₃Zr₂₃ oxynitride with 44% N", "nominal_atomic_percent": {"Al": 9.86, "N": 25.13, "O": 31.99, "Si": 12.01, "Sr": 11.15, "Zr": 9.86}, "how_its_cells_were_made": "The learned potential PET-MAD-S 1.6 cooled 6 melts of about 102 atoms (starting temperature 4100 to 4400 K) at 90 to 97 K/ps, with its pressure corrected to DFT's, to 45% of their starting temperature, and then to 300 K in a few ps. VASP, in r²SCAN+rVV10 without spin, then relaxed each glass's atoms and volume at 0 K. Springs kept the hot anions from pairing. So fast a quench leaves more disorder than a real glass has, and the composition may really crystallise or unmix.", "cell": "Number 3 of 6. One cell's values scatter about the glass's.", "atoms_in_the_cell": {"Al": 10, "N": 24, "O": 32, "Si": 11, "Sr": 11, "Zr": 10}, "structure": {"method": "A learned potential's quench, last relaxed in r²SCAN+rVV10 by our DFT code.", "cubic_cell_side_angstrom": 10.971, "positions_angstrom": {"Al": [[6.46, 5.05, 1.76], [7.24, 7.91, 1.2], [7.75, 10.41, 0.64], [8.84, 5.68, 5.27], [1.54, 6.4, 0.86], [3.02, 10.38, 7.64], [0.36, 6.46, 9.19], [0.66, 4.59, 6.71], [4.02, 0.97, 2.87], [9.97, 3.79, 9.0]], "N": [[8.62, 9.04, 1.81], [3.75, 8.08, 4.05], [9.3, 10.72, 10.55], [5.92, 10.48, 0.24], [8.15, 2.14, 7.06], [2.84, 2.29, 3.42], [4.26, 3.04, 5.77], [2.12, 4.61, 5.31], [9.74, 9.45, 4.69], [10.83, 4.98, 10.09], [5.45, 8.25, 1.74], [3.41, 10.6, 1.68], [1.15, 9.68, 0.13], [0.87, 2.38, 0.42], [10.44, 4.77, 5.28], [1.24, 2.02, 5.57], [9.12, 2.45, 9.91], [0.55, 3.19, 8.01], [1.28, 9.08, 2.87], [7.47, 4.41, 5.58], [2.92, 6.85, 2.04], [1.01, 6.96, 4.29], [5.39, 5.73, 3.16], [6.09, 3.87, 8.07]], "O": [[4.56, 10.93, 4.22], [0.63, 6.22, 7.49], [3.8, 8.89, 10.57], [8.97, 6.48, 3.7], [5.38, 1.91, 2.19], [10.91, 7.12, 1.25], [0.73, 0.44, 2.24], [5.85, 7.6, 8.59], [2.38, 4.97, 0.24], [2.24, 0.94, 7.79], [6.86, 0.62, 8.94], [0.93, 4.61, 2.8], [5.2, 6.36, 6.11], [1.78, 7.23, 10.15], [7.83, 1.09, 1.5], [3.18, 5.28, 8.29], [7.58, 6.19, 1.02], [5.42, 4.56, 0.46], [3.55, 2.77, 9.57], [2.14, 9.1, 8.48], [7.36, 3.62, 2.31], [9.94, 2.51, 2.47], [7.26, 1.48, 4.06], [7.63, 9.42, 7.64], [4.69, 10.38, 8.01], [3.03, 9.68, 5.97], [5.76, 9.18, 5.47], [7.57, 8.51, 10.51], [8.33, 6.95, 6.47], [10.11, 7.75, 9.37], [8.77, 4.6, 7.98], [10.63, 0.55, 7.34]], "Si": [[4.25, 9.47, 4.88], [4.52, 7.18, 2.74], [6.98, 2.04, 2.58], [2.16, 7.75, 3.33], [2.2, 8.85, 10.08], [0.9, 1.66, 7.2], [2.65, 2.92, 5.06], [7.57, 3.73, 7.21], [1.71, 10.2, 1.67], [4.64, 9.63, 0.92], [0.84, 5.26, 4.34]], "Sr": [[3.62, 4.25, 2.08], [2.78, 6.95, 6.5], [9.95, 8.71, 7.05], [7.95, 6.31, 9.45], [5.84, 2.24, 10.49], [9.64, 4.95, 1.68], [0.93, 10.67, 4.74], [7.53, 10.04, 3.86], [5.96, 1.01, 6.41], [9.39, 2.45, 4.96], [4.31, 6.29, 10.13]], "Zr": [[6.17, 9.7, 9.21], [9.87, 1.51, 0.54], [10.18, 8.1, 3.35], [8.8, 0.92, 8.51], [4.13, 3.65, 7.84], [1.67, 3.56, 9.99], [10.08, 8.85, 0.09], [6.57, 7.79, 6.75], [0.98, 2.48, 2.41], [5.55, 4.74, 5.09]]}}, "density": {"method": "The volume that VASP's r²SCAN+rVV10 gave after the learned potential's quench.", "known_error": "It was 4% from the measured density (root mean square) in 45 oxide glasses and dense films.", "g_per_cm3": 4.15}, "thermal_conductivity": {"method": "Calculated by the harmonic theory of Allen and Feldman, in r²SCAN+rVV10 without spin, by our plane-wave PAW DFT code. That relaxed the cell's atoms again at its volume, to 0.003 eV/Å, and found its force constants by perturbation theory, at 500 eV and Γ. They were interpolated to 4×4×4 wavevectors, with the long-ranged forces of the Born charges. A mode's diffusivity sums its couplings to the others by the heat flux, and we gave that sum's delta function a Gaussian's standard deviation of 1.3 meV, which is four spacings of the lower half of the modes. The modes have Bose–Einstein statistics, and the structure is frozen at every temperature. Anharmonicity, the long free paths of sound waves, any electrons' heat and a film's interfaces are left out.", "known_error": "It usually reads low, and it failed its check on films. For about 55 bulk oxide glasses at room temperature, it gave a median 0.8 of the measured value, and 0.65 to 1.1 for eight in ten. About a quarter of those were measured as diffusivities, which we multiplied by our own heat capacities. For 19 oxide and nitride films the median was 0.8 too, but that range was 0.5 to 1.6, and it predicted the changes between one laboratory's films no better than assuming none. In–Zn and In–Ga–Zn oxides read 0.45 to 0.75, and no oxide of Hf or Zr could be checked. Other temperatures are nearly unchecked, and the cold values can be much lower still, as Si₃N₄'s was at 100 K.", "cautions": ["Some of these results are doubtful; see the notes after them."], "at_300_k_w_per_m_k": 0.813, "along_x_y_and_z_at_300_k_w_per_m_k": [0.789, 0.825, 0.825], "by_temperature_w_per_m_k": {"100 K": 0.402, "150 K": 0.556, "200 K": 0.669, "250 K": 0.752, "300 K": 0.813, "400 K": 0.893, "500 K": 0.941, "600 K": 0.97}, "notes_on_the_results": {"cautions": ["In this cell, some interpolated modes away from Γ are imaginary, and are left out."]}}, "dielectric_response": {"method": "Perturbation theory in r²SCAN+rVV10 by our DFT code, on a shifted 2×2×2 mesh, with the ions' part from the harmonic modes at Γ. One soft mode can dominate that part in a cell.", "known_error": "These weren't themselves checked against measurements. In 356 oxide cells both constants were a median 2% above those of a method in VASP, whose static constant erred by about 25% against measured oxides. That one was 1.6 to 1.8 times too high for five of nine films with much La or Zr, and only 0.4 to 0.6 of the four highest measured constants, those of Nb₂O₅, SrTa₂O₆, LaLuO₃ and a bismuth borate.", "electronic_dielectric_constant": 4.01, "static_dielectric_constant": 12.8, "mean_born_charges_e": {"Al": 2.75, "N": -2.63, "O": -2.21, "Si": 3.19, "Sr": 2.53, "Zr": 4.36}}, "run_times": ["r²SCAN+rVV10 relaxation, perturbation theory with a field and Allen–Feldman sums in our DFT code (98 atoms): 492 s on 16 vCPUs (AMD EPYC)."]}